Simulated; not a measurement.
{"property": "adsorption energy", "adsorbate": "imidazole", "adsorbate_name": "imidazole", "adsorbate_formula": "C3H4N2", "surface": "TiN(111), with a full layer of O in the places of the next N", "series": ["Adsorption of aromatic rings on TiN(111), with a full layer of O in the places of the next N, changing the ring", "Adsorption of imidazole on TiN(111), changing how the surface is ended"], "definition": "The energy of the slab with one adsorbate, less those of the relaxed clean slab and the free adsorbate, so that a negative one means binding. It has no zero-point, thermal or spin–orbit term.", "method": "Plane-wave PAW DFT, with a dipole correction and Gaussian smearing of 0.2 eV, extrapolated to none. r²SCAN+rVV10 relaxed the slabs at a cutoff of 570 eV with a shifted 2×2 mesh, and their energies are single points with a shifted 3×3 mesh. rev-vdW-DF2 and vdW-DF2 each relaxed the lowest structure and its references again, with no search of its own (so a looser form may be lower in it) and with the slab scaled to its own lattice, at 510 eV (570 for vdW-DF2). The free adsorbate is in a box, at Γ with 0.01 eV of smearing, relaxed from a conformer that the learned potential OrbMol chose. The DFT code's cutoffs are the middle of a smooth edge, and its single points have its search for lower electronic states. The slab's runs have no spin.", "slab": "The slab was cut from the bulk crystal, with 7 atomic layers, of which 4 are Ti. The lowest 3 are held at the bulk's places. A held layer of O covers its back. Its cell has 48 Ti, 36 N and 24 O, and one adsorbate on one side, which is 1.08 per nm².", "search": "The learned potential PET-MAD with D3 and another learned potential proposed poses from 240 starts and 48 further moves. DFT took a few steps in 10 trials, and went on to relax 5. The search was for the whole molecule, and didn't look for its reactions, whose products may lie much lower. Starts were put in contact, so a barrier may lie between the gas and a structure here.", "known_errors": "This sort of face wasn't checked against measurements. On others r²SCAN+rVV10 mostly bound small adsorbates too strongly, with mean errors of 23% for atoms, radicals and CO on bare metals, 31% for other molecules there and 41% on bare conducting compounds. Against the RPA on its own structures, on Cu, Ru, Mo and TiN, r²SCAN+rVV10 bound molecules more strongly by 0.42 eV on average (44%, in 38 cases), and atoms and radicals by 0.45 eV (12%, in 17). rev-vdW-DF2 did so by 21% and 13%. In 70 random cases, two searches that were at least as thorough as this one differed by over 0.05 eV in five (by up to 1.2 eV, or about 50%), and in a sixth only one of them found a minimum with the molecule whole. So a lower structure is missed in a few per cent or more. In 25 cases, 1.3 to 2 times the area moved the energy by 0.02 eV on average (1%), and 0.19 at most. On ten metallic faces two more held layers moved CO's and O's energies by 0.06 eV on average (2%), and by 0.13 at most.", "notes": ["The full, ordered layer is an idealised ending."], "adsorption_energy_eV": {"r²SCAN+rVV10": -0.93, "rev-vdW-DF2": -0.84, "vdW-DF2": -1.42}, "agreement": "The 3 functionals agree on the sign. They span 0.58 eV, or 62% of r²SCAN+rVV10's value.", "in_r²SCAN+rVV10": {"geometry": {"about": "A bond here is a distance within 0.4 Å of the sum of two covalent radii, or 0.3 Å with H.", "binding": "1 of its N is bonded to 1 Ti of the surface. Within the slab 3 Ti–N bonds opened.", "bonds_to_the_surface": {"adsorbate N (which had bonds to 2 C) to surface Ti (which had 3 N and 3 O among its neighbours)": {"ang": [2.09], "bond_index_ICOBI": [0.5]}}, "height_of_its_lowest_N_over_the_outermost_O_ang": 2.4, "its_most_changed_bonds_free_and_adsorbed_ang": {"C–N": [[1.361, 1.343], [1.311, 1.324], [1.372, 1.377], [1.374, 1.378]]}, "angles_free_and_adsorbed_deg": {"at its bonded N": [[105.4], [107.6]]}, "largest_move_in_the_slab_but_for_H_ang": {"Ti": 1.29}, "shortest_distance_to_its_periodic_images_ang": 6.32}, "parts_of_the_energy_eV": {"straining_the_slab": 1.38, "straining_the_adsorbate": 0.06, "between_its_periodic_images_without_the_slab": 0.01, "joining_the_two_in_those_shapes": -2.38}, "rVV10's_term_within_the_whole_eV": -0.16, "bader_charges_e": {"net_on_the_adsorbate's_atoms": 0.16, "at_its_closest_bonds_before_and_after": {"adsorbate N (which had bonds to 2 C)": [-1.19, -1.32], "surface Ti (which had 3 N and 3 O among its neighbours)": [2.09, 2.18]}}, "dipole_of_the_free_adsorbate_debye": 3.76, "work_function_clean_and_covered_eV": [5.64, 2.2], "d_band_centre_of_the_clean_site_from_the_fermi_level_eV": {"Ti": 0.69}, "other_relaxed_structures": [{"binding": "No atom of it is within bonding distance of the surface, and it has no ordinary hydrogen bond.", "energy_from_the_same_zero_eV": -0.49}], "structure": {"about": "In Å, from the slab's nearest atom, with z along the outward normal.", "cell_ang": [[10.347, 0.0, 0.0], [-5.174, 8.961, 0.0], [0.0, 0.0, 30.0]], "adsorbate": ["C -0.69 0.10 3.08", "C -0.07 0.35 4.26", "N 1.27 0.50 3.96", "C 1.43 0.35 2.63", "N 0.25 0.11 2.07", "H -1.73 -0.07 2.87", "H -0.44 0.42 5.27", "H 2.01 0.70 4.60", "H 2.36 0.43 2.10"], "nearest_atoms_of_the_slab": ["Ti 0.00 0.00 0.00", "O 1.80 0.00 -0.24", "O -0.91 1.54 -0.23", "O -0.91 -1.55 -0.22", "O 4.31 1.49 -0.36", "O 1.72 2.99 -0.35", "O -3.47 0.00 -0.35", "Ti 2.55 1.51 -1.40", "O 4.31 -1.49 -0.37", "Ti 2.55 -1.50 -1.39", "N 0.87 1.52 -2.56", "N -1.77 0.00 -2.56", "N 0.87 -1.52 -2.56"]}}, "as_the_other_functionals_relaxed_it": {"rev-vdW-DF2": {"lattice_longer_by_percent": 0.1, "bond_from_its_N_to_Ti_ang": 2.1}, "vdW-DF2": {"lattice_longer_by_percent": 2.5, "bond_from_its_N_to_Ti_ang": 2.15}}, "orbital_levels_from_the_vacuum_eV": {"about": "An empty level within 1.2 eV of the vacuum is left out.", "r²SCAN+rVV10": {"free_adsorbate": {"highest_filled": -5.85}}}, "runs_below": "They are those on the slab with its adsorbate, and any that ran out of memory. The references' had like inputs, and are left out with their warnings. The first steps were stopped after six on purpose, which the DFT code can call a failure.", "run_times": ["relaxations with a learned potential, and not DFT (117 atoms): 38 s on one shared H100.", "search for poses with the learned potential PET-MAD-S 1.6.0 and D3 (117 atoms): 1,063 s on 16 vCPUs (AMD EPYC).", "r²SCAN+rVV10 first steps from several poses in the DFT code, 3 runs (117 atoms): 415 to 1,887 s each on 8 vCPUs (AMD EPYC, Intel Xeon).", "r²SCAN+rVV10 relaxation, 5 runs (117 atoms): 649 to 2,056 s each on 8 vCPUs (AMD EPYC, Intel Xeon).", "run in the DFT code that needed more memory, 2 runs: 558 to 627 s each on 8 vCPUs (AMD EPYC).", "r²SCAN+rVV10 single point (117 atoms): 565 s on 16 vCPUs (Intel Xeon).", "r²SCAN+rVV10 single point, 2 runs (117 atoms): 494 to 916 s each on 8 vCPUs (AMD EPYC, Intel Xeon).", "rev-vdW-DF2 relaxation (117 atoms): 967 s on 8 vCPUs (Intel Xeon).", "rev-vdW-DF2 single point (117 atoms): 108 s on 8 vCPUs (AMD EPYC).", "vdW-DF2 relaxation (117 atoms): 733 s on 8 vCPUs (AMD EPYC).", "vdW-DF2 single point (117 atoms): 922 s on 8 vCPUs (Intel Xeon)."]}